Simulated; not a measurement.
{"formula": "CeTe", "space_group": "Fm-3m", "property": "relaxed structure and formation energy", "method": {"name": "r²SCAN+rVV10", "program": "our DFT code", "known_error": "On compounds with a large volume per atom in our tests, it missed measured formation enthalpies by 0.06 eV per atom and volumes by 1.7% on average."}, "notes": ["A learned potential took the relaxation's first steps, and DFT finished it. No distortion of lower symmetry was looked for, except any that an order of spins or orbitals brings, so the crystal may be unstable against one.", "The hull is built from a list of measured and predicted phases of these elements, in the same method. Most of those were relaxed by a learned potential and then loosely by DFT, which in a few left the potential's cell as it was.", "The states at the Fermi level are averaged over about 0.1 eV.", "The formation energy is relative to fcc Ce and trigonal Te.", "r²SCAN leaves the 4f electron of trivalent Ce at the Fermi level, which can make an insulator a metal. A partly filled 4f shell has several states in r²SCAN, and a calculation can end in one that is up to 0.1 eV per atom above the lowest.", "r²SCAN+rVV10 can give a metal moments that are too large, or that the real one lacks, and can choose the wrong order.", "The moment on Ce is the spin alone, without the orbital moment, which opposes the spin and is usually larger."], "caution": "Some of these results are doubtful; see the notes after them.", "values": {"formation_energy_eV_per_atom": -1.685, "energy_above_hull_meV_per_atom": 0, "cohesive_energy_eV_per_atom": 5.11, "band_gap_eV": 0.0, "states_at_fermi_level_per_eV_per_atom": 1.01, "unenhanced_sommerfeld_coefficient_mJ_per_K2_per_mol_of_atoms": 2.38, "density_g_per_cm3": 6.76, "volume_Å3_per_atom": 32.87, "magnetic_order": "ferromagnetic", "kind_of_order_is_decided_in_this_method": true, "net_moment_μB_per_formula_unit": 1.29, "formation_energy_with_spin_orbit_eV_per_atom": -1.635, "band_gap_with_spin_orbit_eV": 0.0, "states_at_fermi_level_with_spin_orbit_per_eV_per_atom": 1.99, "dimensions_of_bonding": 3, "is_polar": false, "nearest_neighbours_Å": {"Ce–Te": 3.2}, "neighbours": {"Ce": "6 Te at 3.20 Å [CeTe₆ octahedron]", "Te": "6 Ce at 3.20 Å"}, "lowest_mixture_of_other_formulas": [{"formula": "Ce5Te6", "space_group": "C2/m", "share_of_atoms": 0.611, "formation_energy_eV_per_atom": -1.708, "structure_is_from": "Alexandria"}, {"formula": "Ce4Te3", "space_group": "I-43d", "share_of_atoms": 0.389, "formation_energy_eV_per_atom": -1.393, "structure_is_from": "Alexandria"}], "energy_above_that_mixture_meV_per_atom": -100}, "measured": ["Measured at an unlisted temperature: a = 6.346 Å (Wyckoff, Crystal Structures, volume 1, 1963; COD 9008617). The relaxed volume is 2.9% larger.", "The measured magnetic order is antiferromagnetic, in a type-II pattern, by neutron diffraction, at low temperature (Ott et al., Physical Review Letters, 1979).", "The measured ordered moment of its Ce atoms is 0.3 μB, at a low temperature (quoted by Kawarasaki et al., Journal of the Physical Society of Japan, 2011). In Ce the orbital moment opposes the spin and is often the larger, so the measured moment can't be compared with a calculated spin, and any nearness of the two is chance.", "The measured Néel temperature is 2.2 K (quoted by Kawarasaki et al., Journal of the Physical Society of Japan, 2011).", "The measured bulk modulus is 58 GPa (quoted by Vaitheeswaran et al., arXiv:cond-mat/0701778, 2007).", "A real order can be non-collinear, or repeat over a longer distance than any of the few arrangements that are calculated.", "An ordered moment that is measured by neutrons includes the orbital part, and in an antiferromagnet is lowered by zero-point fluctuations of the spins, while a calculated one is the spin within a sphere.", "Measured: formation enthalpy -72 kcal/mol (298 K).", "Measured: formation enthalpy -336 kJ/mol (calorimetry).", "Measured: volume 31.95 Å³/atom (diffraction)."], "structure": {"cell": {"a": 6.407}, "sites": [["Ce", "4a", 0, 0, 0], ["Te", "4b", 0.5, 0.5, 0.5]], "relaxed_in": "r²SCAN+rVV10", "before_relaxation": {"source": "a measured one from the Crystallography Open Database", "space_group": "Fm-3m", "cell": {"a": 6.346}, "sites": [["Ce", "4a", 0, 0, 0], ["Te", "4b", 0.5, 0.5, 0.5]]}}, "notes_on_the_results": {"notes": ["The values with spin–orbit coupling rest on a further run, with no atom moved and the spins started along c. All the others leave it out. In our tests on six compounds, our DFT code and VASP differed by 0.01 eV per atom on average in the coupling's effect on the formation energy. The coupling's change in the states at the Fermi level is so large that it may come from a sharp peak in the density of states, and is then unreliable.", "Learned potentials relaxed some other structures of this formula and put them higher, and DFT didn't calculate them. The nearest are in space groups P-6m2, P6_3/mmc and Pm-3m, and are estimated to lie about 60, 70 and 125 meV per atom higher.", "The relaxed crystal is itself among the listed phases, one from the Materials Project, and the Materials Project or the COD lists a sample in its space group.", "A distortion to a lower symmetry strains the crystal by up to 0.3%, which is averaged out in the structure that is given."]}, "run_times": {"relaxation_and_ground_state": ["Our DFT code, r²SCAN+rVV10 single point, 19 runs: from 5 s (2 atoms, 11×11×11 k-mesh, light settings) to 65 s (4 atoms, 576 k-points, spin-polarised, light settings) on 4 vCPUs (AMD EPYC), summing to 6.6 min.", "Our DFT code, r²SCAN+rVV10 single point, 2 runs (spin-polarised, light settings): 23 s (8 atoms, 432 k-points) and 26 s (4 atoms, 576 k-points) on 16 vCPUs (AMD EPYC).", "Our DFT code, r²SCAN+rVV10 relaxation, 2 runs (spin-polarised): 44 s (2 atoms, 11×11×11 k-mesh, 5 steps) and 51 s (4 atoms, 256 k-points, 4 steps) on 4 vCPUs (AMD EPYC).", "Our DFT code, r²SCAN+rVV10 relaxation, 6 runs (spin-polarised): from 31 s (2 atoms, 15×15×15 k-mesh, 4 steps) to 3.5 min (4 atoms, 1,728 k-points, 5 steps) on 16 vCPUs (AMD EPYC), summing to 8.4 min.", "Our DFT code, r²SCAN+rVV10 single point with band energies (2 atoms, 15×15×15 k-mesh, bands at 307 k-points, spin-polarised): 27 s on 16 vCPUs (AMD EPYC).", "Our DFT code, r²SCAN+rVV10 single point with density of states (2 atoms, 2,025 k-points, spin-polarised): 39 s on 4 vCPUs (AMD EPYC).", "Our DFT code, r²SCAN+rVV10+SOC single point with density of states (2 atoms, 2,025 k-points): 2.5 min on 16 vCPUs (AMD EPYC).", "Together these used 3.9 vCPU-hours."]}}